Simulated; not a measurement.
{"formula": "Au2In2Bi", "space_group": "Cmc2_1", "property": "Bader charges", "method": {"name": "r²SCAN, with Bader's analysis of the density", "program": "our DFT code", "known_error": "In our tests on over 100 crystals, our DFT code's and VASP's mean charges of an element differed by 0.01 e in the median, and by about 0.3 e at most, in perchlorates, where our DFT code's match a calculation with all the electrons."}, "notes": ["Sites are numbered by element in the order of the structure's list, and are given only where an element's atoms differ by 0.05 e or more.", "A Bader charge is not an oxidation state: in a salt it's usually smaller, and in an alloy it also counts how the atoms share the space.", "Our own script averages the atoms' charges, and gives any maximum of the density on a bond between two like atoms of a non-metal or metalloid to those atoms.", "Electrons between the atoms, as in an electride, count as an atom's unless the density has a maximum there.", "The values leave out spin–orbit coupling."], "structure": {"cell": {"a": 4.224, "b": 19.203, "c": 5.844}, "sites": [["Au", "4a", 0, 0.1506, 0], ["Au", "4a", 0, 0.329, 0.1572], ["In", "4a", 0, 0.2737, 0.7093], ["In", "4a", 0, 0.4542, 0.453], ["Bi", "4a", 0, 0.0869, 0.4444]], "relaxed_in": "r²SCAN", "starting_structure": "a calculated one from the Alexandria database"}, "values": {"mean_charges_e": {"Au": -0.72, "In": 0.55, "Bi": 0.33}, "charges_of_unlike_sites_e": {"In1": 0.75, "In2": 0.36}, "mean_basin_volumes_Å3": {"Au": 23.5, "In": 21.6, "Bi": 28.3}}, "ground_state": {"method": "r²SCAN", "program": "our DFT code", "energy_above_hull_meV_per_atom": 87, "magnetic_order": "none"}, "run_times": {"this_property": ["Our DFT code, r²SCAN single point with Bader charges (10 atoms, 400 k-points): 58 s on 4 vCPUs (AMD EPYC)."]}}